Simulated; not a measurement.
{"material": "CoAl(110) on B-ended MgB₂(0001) (aluminium diboride structure)", "family": "metal films on borides", "design": {"metal": "CoAl(110)", "substrate": "MgB2(0001):B"}, "interface": "CoAl(110) on B-ended MgB₂(0001) (aluminium diboride structure)", "metal_structure": "caesium chloride", "model": "A clean film on a clean face, at 0 K. It is strained to a common cell with at least six of its atoms to a layer, and never to a smaller one or a multiple of that, even where the two lattices match, so it usually meets the face at many different sites. The work of adhesion is the work to part them, or twice the metal's surface energy if that is less. The contact angle follows from it by the Young–Dupré equation.", "method": "r²SCAN+rVV10 with PAW at 450 eV, in the DFT code. The learned potential PET-MAD searched for the face's reconstruction and the film's placing, and DFT relaxed the lowest that it found, with the ceramic's lower half held and the film's outer layers rigid. There is no dipole correction. Each material's crystal and surface energy, and an insulator's band edges, were calculated once beforehand, and aren't among this design's timed runs.", "check_against_measurements": {"summary": "The work of adhesion was compared with published wetting, mostly read at second hand (Samsonov 1973, Passerone 2006 and 2007, and others). Nearly all is of liquid drops, whose works were divided by 0.78, the median ratio of the liquids' measured tensions to the calculated surface energies. On 18 pairs, changes were 1.21 J/m² off, against 1.36 for predicting none. All 18 were calculated to wet fully, though 13 were measured at over 90°, perhaps on oxidised faces. Each value is then twice the metal's surface energy, whatever the substrate. With one disputed pair, Cu on TiB₂, the method is no better than predicting no change. The height is unchecked. Those pairs are all on TiB₂, ZrB₂ and HfB₂, so the other borides are unchecked, as are films of Sb, Bi and compounds.", "properties": {"work of adhesion": {"bar": "missed, with an error in a change of 1.21 J/m² where at most 0.45 was allowed, and 55% of signs right where 80% were needed", "least_change_taken_as_resolved": "1.3 J/m²"}}}, "warnings": ["This face's ending names its highest atoms, or an ionic crystal's highest cation, which needn't make up its whole outer plane.", "The film is perfectly ordered, and none of its elements is let gather at a face. Its contact angle is only formal."], "work_of_adhesion_J_per_m2": 4.74, "work_to_part_J_per_m2": 4.74, "work_to_part_before_sides_relax_J_per_m2": 5.13, "work_to_part_by_PET_MAD_J_per_m2": 4.39, "given_back_as_sides_relax_J_per_m2": {"film": 0.22, "ceramic": 0.17}, "contact_angle_degrees": 40, "metal_surface_energy_J_per_m2": 2.67, "ceramic_surface_energy_mean_of_both_faces_J_per_m2": 2.31, "first_layer_above_highest_ceramic_atom_angstrom": 1.78, "first_layer_to_nearest_ceramic_atom": {"Al–Mg": {"least_angstrom": 3.52, "mean_angstrom": 3.67, "film_atoms": 6, "film_atoms_near_the_least": 6, "near_means_within_angstrom": 0.35}, "Al–B": {"least_angstrom": 2.18, "mean_angstrom": 2.23, "film_atoms": 6, "film_atoms_near_the_least": 6, "near_means_within_angstrom": 0.35}, "Co–Mg": {"least_angstrom": 3.79, "mean_angstrom": 3.85, "film_atoms": 6, "film_atoms_near_the_least": 6, "near_means_within_angstrom": 0.35}, "Co–B": {"least_angstrom": 2.02, "mean_angstrom": 2.05, "film_atoms": 6, "film_atoms_near_the_least": 6, "near_means_within_angstrom": 0.35}}, "in_the_top_angstrom_of_a_cell_of_the_bare_face": "2 B", "area_angstrom2": 65.2, "film_principal_strains": [0.0264, -0.0572], "angle_as_laid_between_film_shortest_in_plane_bond_and_face_shortest_repeat_degrees": 27.0, "k_mesh": [5, 2, 1], "crystals": ["MgB₂ is indexed in P6/mmm, with a = 3.067 Å, c = 3.504 Å, as DFT relaxed it. It started from the Crystallography Open Database's entry 1000026, which PET-MAD relaxed first.", "CoAl is indexed in Pm-3m, with a = 2.818 Å, as DFT relaxed it. It started from the Materials Project's entry mp-284, which PET-MAD relaxed first."], "structure_relaxed_by_PET_MAD": {"cell_angstrom": [[-4.601, 2.657, 0.0], [-6.135, -10.626, 0.0], [0.0, 0.0, 27.477]], "elements": ["Mg", "Mg", "Mg", "Mg", "Mg", "Mg", "Mg", "Mg", "B", "B", "B", "B", "B", "B", "B", "B", "B", "B", "B", "B", "B", "B", "B", "B", "Mg", "Mg", "Mg", "Mg", "Mg", "Mg", "Mg", "Mg", "B", "B", "B", "B", "B", "B", "B", "B", "B", "B", "B", "B", "B", "B", "B", "B", "Mg", "Mg", "Mg", "Mg", "Mg", "Mg", "Mg", "Mg", "B", "B", "B", "B", "B", "B", "B", "B", "B", "B", "B", "B", "B", "B", "B", "B", "Al", "Al", "Al", "Al", "Al", "Al", "Co", "Co", "Co", "Co", "Co", "Co", "Al", "Al", "Al", "Al", "Al", "Al", "Co", "Co", "Co", "Co", "Co", "Co", "Al", "Al", "Al", "Al", "Al", "Al", "Co", "Co", "Co", "Co", "Co", "Co", "Al", "Al", "Al", "Al", "Al", "Al", "Co", "Co", "Co", "Co", "Co", "Co"], "positions_angstrom": [[-4.601, -7.968, 5.5], [-7.668, -7.968, 5.5], [-3.067, -5.312, 5.5], [-6.134, -5.312, 5.5], [-1.533, -2.655, 5.5], [-4.601, -2.655, 5.5], [-6.134, -10.625, 5.5], [-3.067, 0.001, 5.5], [-7.671, -6.196, 7.184], [-6.137, -8.853, 7.184], [-6.137, -3.54, 7.184], [-4.603, -6.196, 7.184], [-4.603, -0.883, 7.184], [-3.069, -3.54, 7.184], [-9.204, -8.853, 7.184], [-1.536, -0.883, 7.184], [-6.132, -7.085, 7.185], [-9.2, -7.085, 7.185], [-4.599, -4.428, 7.185], [-7.666, -4.428, 7.185], [-3.065, -1.772, 7.185], [-6.132, -1.772, 7.185], [-7.666, -9.741, 7.185], [-4.599, 0.885, 7.185], [-4.601, -7.97, 8.928], [-7.669, -7.97, 8.928], [-3.068, -5.313, 8.928], [-6.135, -5.313, 8.928], [-1.534, -2.656, 8.928], [-4.601, -2.656, 8.928], [0.0, 0.0, 8.928], [-3.068, -0.0, 8.928], [-7.67, -6.201, 10.621], [-6.137, -8.858, 10.622], [-6.13, -3.542, 10.647], [-4.597, -6.201, 10.63], [-4.604, -0.891, 10.655], [-3.067, -3.542, 10.655], [-3.066, 1.764, 10.63], [-1.534, -0.895, 10.647], [-6.132, -7.088, 10.621], [-9.2, -7.089, 10.62], [-4.6, -4.425, 10.646], [-7.669, -4.427, 10.63], [-3.068, -1.778, 10.655], [-6.132, -1.772, 10.655], [-1.537, 0.881, 10.63], [-4.606, 0.878, 10.646], [-9.222, -5.356, 12.34], [-7.646, -7.938, 12.34], [-7.653, -2.636, 12.36], [-6.148, -5.338, 12.32], [-6.142, -0.016, 12.418], [-4.594, -2.65, 12.416], [-10.727, -7.956, 12.319], [-3.083, -0.034, 12.361], [-7.672, -6.152, 14.131], [-6.185, -8.891, 14.129], [-6.202, -3.641, 14.095], [-4.598, -6.242, 13.926], [-4.621, -0.87, 14.173], [-3.099, -3.547, 14.171], [-9.17, -8.849, 13.924], [-1.488, -0.788, 14.098], [-6.082, -7.07, 14.129], [-9.198, -7.152, 14.126], [-4.642, -4.54, 14.089], [-7.704, -4.45, 13.937], [-3.036, -1.788, 14.175], [-6.113, -1.806, 14.173], [-7.675, -9.712, 13.934], [-4.53, 0.965, 14.093], [-15.921, -11.663, 16.041], [-13.929, -8.213, 15.801], [-18.072, -15.388, 15.884], [-13.67, -13.074, 15.796], [-11.679, -9.628, 16.037], [-15.66, -16.523, 15.885], [-15.84, -14.103, 15.922], [-13.799, -10.645, 16.108], [-11.756, -7.182, 15.921], [-18.075, -12.813, 15.925], [-16.1, -9.315, 16.108], [-14.123, -5.816, 15.918], [-16.993, -13.522, 17.978], [-14.952, -9.985, 18.033], [-12.906, -6.442, 17.929], [-14.693, -14.85, 17.931], [-12.648, -11.308, 18.033], [-10.605, -7.771, 17.977], [-14.809, -12.436, 17.981], [-12.787, -8.857, 17.981], [-16.866, -15.96, 17.929], [-17.144, -11.088, 17.981], [-15.055, -7.548, 17.98], [-19.167, -14.631, 17.929], [-15.972, -11.755, 19.985], [-13.927, -8.213, 19.985], [-18.017, -15.297, 19.985], [-13.672, -13.083, 19.985], [-11.626, -9.541, 19.985], [-15.716, -16.625, 19.985], [-15.844, -14.19, 19.985], [-13.799, -10.648, 19.985], [-11.754, -7.106, 19.985], [-18.145, -12.862, 19.985], [-16.1, -9.32, 19.985], [-14.055, -5.778, 19.985], [-16.995, -13.526, 21.977], [-14.95, -9.984, 21.977], [-12.905, -6.442, 21.977], [-14.694, -14.854, 21.977], [-12.649, -11.312, 21.977], [-10.604, -7.77, 21.977], [-14.822, -12.419, 21.977], [-12.777, -8.877, 21.977], [-16.867, -15.961, 21.977], [-17.122, -11.091, 21.977], [-15.077, -7.549, 21.977], [-19.167, -14.633, 21.977]]}, "structure_relaxed_by_DFT": {"cell_angstrom": [[-4.601, 2.657, 0.0], [-6.135, -10.626, 0.0], [0.0, 0.0, 27.477]], "elements": ["Mg", "Mg", "Mg", "Mg", "Mg", "Mg", "Mg", "Mg", "B", "B", "B", "B", "B", "B", "B", "B", "B", "B", "B", "B", "B", "B", "B", "B", "Mg", "Mg", "Mg", "Mg", "Mg", "Mg", "Mg", "Mg", "B", "B", "B", "B", "B", "B", "B", "B", "B", "B", "B", "B", "B", "B", "B", "B", "Mg", "Mg", "Mg", "Mg", "Mg", "Mg", "Mg", "Mg", "B", "B", "B", "B", "B", "B", "B", "B", "B", "B", "B", "B", "B", "B", "B", "B", "Al", "Al", "Al", "Al", "Al", "Al", "Co", "Co", "Co", "Co", "Co", "Co", "Al", "Al", "Al", "Al", "Al", "Al", "Co", "Co", "Co", "Co", "Co", "Co", "Al", "Al", "Al", "Al", "Al", "Al", "Co", "Co", "Co", "Co", "Co", "Co", "Al", "Al", "Al", "Al", "Al", "Al", "Co", "Co", "Co", "Co", "Co", "Co"], "positions_angstrom": [[-4.601, -7.968, 5.5], [-7.668, -7.968, 5.5], [-3.067, -5.312, 5.5], [-6.134, -5.312, 5.5], [-1.533, -2.655, 5.5], [-4.601, -2.655, 5.5], [-6.134, -10.625, 5.5], [-3.067, 0.001, 5.5], [-7.671, -6.196, 7.184], [-6.137, -8.853, 7.184], [-6.137, -3.54, 7.184], [-4.603, -6.196, 7.184], [-4.603, -0.883, 7.184], [-3.069, -3.54, 7.184], [-9.204, -8.853, 7.184], [-1.536, -0.883, 7.184], [-6.132, -7.085, 7.185], [-9.2, -7.085, 7.185], [-4.599, -4.428, 7.185], [-7.666, -4.428, 7.185], [-3.065, -1.772, 7.185], [-6.132, -1.772, 7.185], [-7.666, -9.741, 7.185], [-4.599, 0.885, 7.185], [-4.601, -7.97, 8.928], [-7.669, -7.97, 8.928], [-3.068, -5.313, 8.928], [-6.135, -5.313, 8.928], [-1.534, -2.656, 8.928], [-4.601, -2.656, 8.928], [0.0, 0.0, 8.928], [-3.068, 0.0, 8.928], [-7.669, -6.198, 10.663], [-6.135, -8.854, 10.662], [-6.133, -3.537, 10.68], [-4.593, -6.199, 10.651], [-4.6, -0.887, 10.69], [-3.065, -3.541, 10.69], [-3.062, 1.765, 10.65], [-1.536, -0.888, 10.68], [-6.131, -7.087, 10.663], [-9.198, -7.086, 10.663], [-4.594, -4.426, 10.679], [-7.67, -4.423, 10.651], [-3.066, -1.773, 10.691], [-6.132, -1.771, 10.69], [-1.538, 0.885, 10.651], [-4.599, 0.88, 10.679], [-9.213, -5.341, 12.391], [-7.65, -7.947, 12.391], [-7.656, -2.643, 12.417], [-6.14, -5.332, 12.38], [-6.135, -0.009, 12.472], [-4.594, -2.652, 12.471], [-10.723, -7.957, 12.38], [-3.074, -0.02, 12.416], [-7.677, -6.159, 14.202], [-6.176, -8.873, 14.2], [-6.198, -3.618, 14.165], [-4.599, -6.241, 13.99], [-4.61, -0.873, 14.225], [-3.084, -3.546, 14.221], [-9.166, -8.839, 13.987], [-1.502, -0.794, 14.167], [-6.084, -7.078, 14.202], [-9.186, -7.135, 14.2], [-4.623, -4.528, 14.164], [-7.694, -4.454, 13.988], [-3.043, -1.779, 14.225], [-6.119, -1.792, 14.222], [-7.66, -9.709, 13.986], [-4.525, 0.952, 14.166], [-15.924, -11.665, 16.124], [-13.943, -8.232, 15.929], [-18.065, -15.371, 15.969], [-13.654, -13.045, 15.925], [-11.674, -9.616, 16.12], [-15.668, -16.532, 15.972], [-15.826, -14.092, 15.942], [-13.799, -10.639, 16.144], [-11.77, -7.184, 15.94], [-18.077, -12.793, 15.942], [-16.099, -9.312, 16.144], [-14.123, -5.826, 15.94], [-16.994, -13.518, 18.019], [-14.95, -9.978, 18.086], [-12.906, -6.437, 17.985], [-14.693, -14.845, 17.986], [-12.648, -11.305, 18.085], [-10.605, -7.764, 18.018], [-14.814, -12.432, 18.054], [-12.784, -8.851, 18.053], [-16.867, -15.954, 17.989], [-17.143, -11.087, 18.054], [-15.057, -7.538, 18.053], [-19.168, -14.626, 17.989], [-15.973, -11.75, 20.053], [-13.928, -8.208, 20.053], [-18.018, -15.292, 20.053], [-13.672, -13.078, 20.053], [-11.627, -9.536, 20.053], [-15.717, -16.62, 20.053], [-15.845, -14.185, 20.053], [-13.8, -10.643, 20.053], [-11.755, -7.101, 20.053], [-18.146, -12.857, 20.053], [-16.101, -9.315, 20.053], [-14.056, -5.773, 20.053], [-16.995, -13.521, 22.045], [-14.95, -9.979, 22.045], [-12.905, -6.437, 22.045], [-14.695, -14.849, 22.045], [-12.65, -11.307, 22.045], [-10.605, -7.765, 22.045], [-14.822, -12.414, 22.045], [-12.777, -8.872, 22.045], [-16.867, -15.956, 22.045], [-17.123, -11.086, 22.045], [-15.078, -7.544, 22.045], [-19.168, -14.628, 22.045]]}, "notes_on_the_results": {"warnings": ["The ceramic itself would cleave for less than the work of adhesion, at 4.62 J/m²."]}, "run_times": ["search of a film's placings with PET-MAD (120 atoms): 60 s on 16 vCPUs (AMD EPYC).", "r²SCAN+rVV10 relaxation of a slab, 5 runs (48 to 120 atoms): 61 to 186 s each on 16 vCPUs (AMD EPYC, Intel Xeon)."]}